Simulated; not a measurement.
{"formula": "KVHSe2O7", "space_group": "P2_1/m", "property": "refractive index and optical absorption", "method": {"name": "r²SCAN+U by independent particles, moved to HSE06's gap, without excitons, local fields, phonons or spin–orbit coupling", "program": "dft", "known_error": "We have no test on magnets, and in our tests on 54 other crystals with direct gaps over 1.2 eV, it missed the refractive index measured below the gap by 3% on average."}, "notes": ["In a magnet one shift for all transitions is crude, and those within an ion's own shell, which colour many such crystals, are missing.", "The onsets share the error of HSE06's gap. In our tests on seven magnetic oxides of Ti or V, HSE06's gap was 0.9 to 2.2 eV wider than the measured one.", "Coordinates of k are in the reciprocal axes of the conventional cell.", "The remaining notes are on the crystal's structure and ground state.", "r²SCAN+U can choose the wrong magnetic order, or give one to a crystal that really has none.", "A U can give moments to a compound with one d electron that really has none, as it does the metal SrVO₃, and VO₂, whose ions really pair."], "caution": "Some of these results are doubtful; see the notes after them.", "values": {"refractive_index_at_long_wavelengths": 1.82, "electronic_permittivity": 3.32, "refractive_index_at_589_nm": 1.85, "refractive_index_at_589_nm_by_polarisation": {"at 33° from c": 1.75, "along b": 1.88, "at 40° from a": 1.92}, "birefringence_at_long_wavelengths": 0.158, "birefringence_at_589_nm": 0.17, "abbe_number": 37, "onset_of_direct_absorption_at_1_per_μm_eV": 5.09, "onset_above_band_gap_eV": 1.39, "onset_of_direct_absorption_at_10_per_μm_eV": 5.37, "direct_absorption_at_589_nm_per_μm": 0, "efficiency_of_an_ideal_solar_cell_0.5_μm_thick_by_direct_absorption_percent": 0.0}, "structure": {"cell": {"a": 4.08, "b": 10.468, "c": 7.846, "beta": 96.7}, "sites": [["K", "2e", 0.4018, 0.25, 0.9445], ["V", "2e", 0.5538, 0.25, 0.4425], ["H", "2a", 0, 0, 0], ["Se", "4f", 0.2058, 0.5109, 0.3098], ["O", "2e", 0.9527, 0.25, 0.4527], ["O", "4f", 0.114, 0.5739, 0.1082], ["O", "4f", 0.4274, 0.1205, 0.2606], ["O", "4f", 0.4879, 0.1169, 0.6193]], "relaxed_in": "r²SCAN+U (U = 1 eV on V)", "starting_structure": "a calculated one from the Materials Project"}, "ground_state": {"method": "r²SCAN+U", "program": "dft", "energy_above_hull_meV_per_atom": 0, "magnetic_order": "antiferromagnetic"}, "notes_on_the_results": {"notes": ["Every transition is moved up by 1.61 eV, which makes the least direct gap 3.77 eV, as in HSE06. The band gap in HSE06 is 3.70 eV, and without phonons nothing is absorbed between the two.", "The transition across r²SCAN+U's least direct gap, at the zone-boundary point k = (0, 0.5, 0.5), is forbidden or nearly so: its Kane energy 2|p|²/m is under 0.01 eV. No transition at that point up to 3.0 eV higher has a mean Kane energy of 1 eV.", "Direct absorption that is under 1 per μm, but can still matter in a thick piece, begins at the least direct gap of 3.77 eV.", "Some polarisation reaches 1 per μm at 4.55 eV, but from 4.62 to 5.00 eV none does, and only at 5.27 eV do they all. The first polarisation lies along b and the last at 26° from c, 90° apart. In between, the strongest absorption falls back to 0.33 per μm, at 4.88 eV.", "Up to 11 eV, the mean ε₂, smoothed, has peaks of 0.78 at 5.5 eV and 5.5 at 8.5 eV.", "A weaker band lies below the main absorption, and the onset at 1 per μm may be either's."]}, "run_times": {"this_property": ["HSE06 single point with band energies (24 atoms, 20 k-points, bands at 6 k-points, spin-polarised): 1.8 min on 16 vCPUs (AMD EPYC).", "r²SCAN+U single point with independent-particle optics, 2 runs (24 atoms, 120 k-points, spin-polarised): 98 s (1 k-point for the optics, 45 empty bands) and 20 min (82 empty bands) on 16 vCPUs (AMD EPYC).", "Together these used 6.2 vCPU-hours."]}}